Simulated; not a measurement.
{"title": "Oxidant's insertion, on α-cristobalite SiO₂(101) with 4.9 single silanols per nm²: first GaMe₃ binds at O–H and loses Me as CH₄; and in this step N₂O puts one oxygen into the grafted atom's bond to Me", "sort": "oxidant's insertion", "process": "Steps of this sort occur in a co-reactant's half-cycle of atomic layer deposition. These molecules and this surface are one of many combinations that were calculated for comparison, and need not be a working process.", "equation": "O–GaMe₂* + N₂O → O–GaMe(OMe)* + N₂", "notation": "A star marks what is bound to the surface. The atoms before a grafted atom count the surface's hydrogens that its ligands have taken, and it may be bonded to more. Me is methyl.", "surface": "α-cristobalite SiO₂(101) with 4.9 single silanols per nm², carrying the product of O–H* + GaMe₃ → O–GaMe₂* + CH₄. Its Ga atom is bonded to one O and one OH of the face's own", "molecules": ["GaMe₃, trimethylgallium (TMGa)", "N₂O, nitrous oxide"], "series": [{"series": "on several surfaces: first GaMe₃ binds at X–H and loses Me as CH₄; and in this step N₂O puts one oxygen into the grafted atom's bond to Me", "what_changes": "the surface", "here": "α-cristobalite SiO₂(101) with 4.9 single silanols per nm²"}, {"series": "on α-cristobalite SiO₂(101) with 4.9 single silanols per nm²: first MMe₃ binds at O–H and loses Me as CH₄; and in this step N₂O puts one oxygen into the grafted atom's bond to Me", "what_changes": "the central atom M", "here": "Ga"}, {"series": "on α-cristobalite SiO₂(101) with 4.9 single silanols per nm²: first GaL₃ binds at O–H and loses L as HL; and in this step N₂O puts one oxygen into the grafted atom's bond to L", "what_changes": "the ligand L", "here": "Me"}, {"series": "on α-cristobalite SiO₂(101) with 4.9 single silanols per nm²: first GaMe₃ binds at O–H and loses Me as CH₄; and in this step a molecule puts one oxygen into the grafted atom's bond to Me", "what_changes": "the molecule", "here": "N₂O"}], "method": {"slab": "The slab was cut from the bulk crystal, with two sheets of tetrahedra. Its lowest layers are held at the bulk's places, and their cut bonds are capped with H. Its top was annealed with the learned potential PET-MAD-S 1.6, and r²SCAN+rVV10 then chose among several forms. The cell has r²SCAN+rVV10's own lattice constants. For this record DFT relaxed all but the 40 held atoms of the slab's 120 (GaSi₃₂C₂H₂₁O₆₄), in a periodic cell of 12.86 by 12.86 Å at 99° (1.63 nm²) that is 25 Å high. Any DFT that went into making the slab beforehand, as for its lattice constants, was done in our DFT code, another plane-wave PAW code.", "dft": "Plane-wave PAW DFT in VASP 6.6.1, with a cutoff of 500 eV, the Γ point alone, Gaussian smearing of 0.01 eV and a dipole correction. Each gas is one molecule in a box, at the same cutoff. The PAW datasets are VASP's C_GW_new, Ga_d, H_GW, N_GW_new, O_GW_new and Si, whose projectors are applied in real space on slabs. Structures were converged on r²SCAN+rVV10's own forces, to 0.03 eV/Å unless a doubt says otherwise, by our optimiser, in which a learned potential only chooses the next point. Each energy is then a single point from a fresh start, with its total moment held at a whole number. Where a closed shell on a slab had orbitals that polarise easily, or a narrow gap, a start with opposed moments was tried too, and a triplet if that won, if the gap was narrow or, in r²SCAN+rVV10, if one atom had filled and empty levels close together. A molecule with a small gap was tried at other total moments. Other methods began from r²SCAN+rVV10's moments, and on a slab kept an open shell's total. The lowest state is given, and that search can miss a lower one. The values in HSE06-D3(BJ), rev-vdW-DF2 and RPBE are such single points on r²SCAN+rVV10's structures, and not those methods' own minima or saddles. RPBE has no dispersion term, so can put a state that dispersion binds, as it does a large adsorbed molecule, far too high. Short launches in RPBE start each run, seed its spins, and print the charges of r²SCAN+rVV10's orbitals, which they then hold still. Their energies and forces, of which VASP can warn, aren't used.", "search": "Paths were searched with the potential PET-MAD (PET-MAD-S 1.6, learned from r²SCAN without spin), with D3(BJ) added. From 2 choices of reacting atoms it relaxed 224 poses with the bonds half made, tried to climb from 32 of them to saddles, and drove the bonds from 20 other starts, and found 19 paths, repeats included. A second learned potential made 174 further searches for saddles and relaxed 200 poses of the adsorbed gas. 7 of the lowest paths were then tried in DFT. The record gives one that runs downhill from the gas if there is one, and otherwise the lowest, preferring those without side reactions. Each saddle has a negative curvature in DFT, and was followed down on both sides. A lower path, or another reaction altogether, may exist. Any barrier between the gas and the path's start wasn't searched for in DFT.", "clusters": "A value “on a cluster” is the slab's in HSE06-D3(BJ), plus the named method's less HSE06-D3(BJ)'s on C2H11GaN2O3Si, which is cut from each structure around the reacting atoms, with H on its 4 cut bonds. A gas is its own cluster. Those runs are PySCF's, all-electron and scalar-relativistic (X2C), with density fitting and no counterpoise correction. The functionals are in x2c-TZVPPall with added diffuse functions, and the VV10 and rVV10 terms are evaluated on densities that were converged without them. CCSD(T) is on restricted Hartree–Fock orbitals in x2c-TZVPPall, with a frozen core, and without the empty natural orbitals that MP2 and HSE06 hardly fill. MP2 adds those orbitals and the step to x2c-QZVPPall with diffuse functions, without extrapolating. Whatever the cluster leaves out, such as most of a molecule's binding by dispersion, stays the hybrid's. As a test of the cut, the change from r²SCAN+rVV10 to HSE06-D3(BJ) in the barrier differs by 0.02 eV between cluster and slab, or 1% of that value. In six other cases, ωB97M-V's values on a cluster lay a mean 0.07 eV (6%) from its values on the whole slab in our DFT code, mostly binding more, and 0.19 eV (25%) for one adsorption.", "zero_point_terms": "They are harmonic, from the vibrations of 15 atoms at and around the reacting bonds, with all the others held. Each is for r²SCAN+rVV10's own states, and needn't suit a method whose value is between others. DFT's are from central differences of 0.03 Å, which soften the turning of an X–H, so that a free H₂'s or HF's reads up to about 200i cm⁻¹. "}, "known_errors": ["This sort of step hasn't been checked against measurements. Where 17 of our saddles' energies from the gas were set against experiments, mostly for small molecules on silicon and metals, r²SCAN+rVV10 was off by 0.38 eV on average (70% of their mean size), and too low in 16. On the same structures the error was 0.30 eV (55%) in rev-vdW-DF2, 0.28 eV (51%) in RPBE. These checks, and any counts of repeated searches, are from calculations in our DFT code, another code. On our DFT code's structures for 81 cases, VASP's barriers and energies differed from that code's by a mean 0.016 eV in r²SCAN+rVV10 (1.4% of their mean size), by 0.009 eV or less in HSE06-D3(BJ) and RPBE (under 1%), and by 0.031 eV in rev-vdW-DF2 (3%). In the 38 quickest of 64 cases that were repeated whole, r²SCAN+rVV10's values differed by a median 0.013 eV (1%). But three of those searches ended with another path or site, and had values up to fourfold, or 1.5 eV, apart.", "In 97 random steps of this kind, searched with one potential, a second search with twice the tries found a path more than 0.1 eV lower, or one with no barrier, in 16, where barriers averaged 0.9 eV. Three slower ones hadn't ended, and neither search can find a mechanism that wasn't among its routes.", "In our DFT code, a finer k-mesh moved barriers and reaction energies by under 0.01 eV on average (under 1%), and by 0.17 eV at most.", "Energies are electronic ones, extrapolated to no smearing, with no zero-point, thermal or entropy terms and no spin–orbit coupling. They hold for this slab and coverage, and the slab's size wasn't varied for this case."], "reacting_bonds": {"site_and_mechanism": "with the oxygen entering the bond", "bonds_to_form": ["Ga112–O123", "C117–O123"], "bonds_to_break": ["Ga112–C117", "O123–N122"]}, "outcome": "One saddle was found on the path.", "values": [{"quantity": "barrier", "definition": "The energy of the saddle less that of the adsorbed complex. The path itself starts 0.05 eV above the latter, and no barrier between those two was calculated.", "eV": {"r²SCAN+rVV10": 2.02, "CCSD(T) on a cluster": 2.11, "HSE06-D3(BJ)": 2.31, "rev-vdW-DF2": 1.89, "RPBE": 2.08, "ωB97M-V on a cluster": 2.19}, "agreement": "The slab's 3 methods with dispersion span 0.42 eV, or 21% of r²SCAN+rVV10's value.", "zero_point_term_to_add_eV": {"r²SCAN+rVV10": -0.09}}, {"quantity": "saddle's energy from the gas", "definition": "The energy of the saddle less that of the reactants apart. It's negative where the saddle lies below the gas's level.", "eV": {"r²SCAN+rVV10": 1.74, "CCSD(T) on a cluster": 1.85, "HSE06-D3(BJ)": 2.06, "rev-vdW-DF2": 1.65, "RPBE": 2.17, "ωB97M-V on a cluster": 1.93}, "agreement": "The slab's 3 methods with dispersion agree on the sign, and span 0.41 eV, or 24% of r²SCAN+rVV10's value. RPBE, without dispersion, has the same sign as r²SCAN+rVV10.", "zero_point_term_to_add_eV": {"r²SCAN+rVV10": -0.06}}, {"quantity": "reverse barrier", "definition": "The energy of the saddle less that of the path's end.", "eV": {"r²SCAN+rVV10": 4.67, "CCSD(T) on a cluster": 5.41, "HSE06-D3(BJ)": 5.1, "rev-vdW-DF2": 4.43, "RPBE": 4.55, "ωB97M-V on a cluster": 5.45}, "agreement": "The slab's 3 methods with dispersion span 0.67 eV, or 14% of r²SCAN+rVV10's value.", "zero_point_term_to_add_eV": {"r²SCAN+rVV10": -0.08}}, {"quantity": "largest rise", "definition": "Each method's own largest rise from one state to a later one, between the reactants and the products, among the states that it calculated. In r²SCAN+rVV10 it's from the adsorbed complex to the saddle.", "eV": {"r²SCAN+rVV10": 2.02, "CCSD(T) on a cluster": 2.11, "HSE06-D3(BJ)": 2.31, "rev-vdW-DF2": 1.89, "RPBE": 2.17, "ωB97M-V on a cluster": 2.19}, "agreement": "The slab's 3 methods with dispersion span 0.42 eV, or 21% of r²SCAN+rVV10's value.", "zero_point_term_to_add_eV": {"r²SCAN+rVV10": -0.09}}, {"quantity": "adsorption energy", "definition": "The energy of the adsorbed complex less that of the reactants apart. It's negative where the gas binds, before it reacts. Only places near the reacting sites were searched.", "eV": {"r²SCAN+rVV10": -0.29, "CCSD(T) on a cluster": -0.26, "HSE06-D3(BJ)": -0.26, "rev-vdW-DF2": -0.23, "RPBE": 0.1, "ωB97M-V on a cluster": -0.26}, "agreement": "The slab's 3 methods with dispersion agree on the sign, and span 0.06 eV, or 21% of r²SCAN+rVV10's value. RPBE, without dispersion, has the opposite sign to r²SCAN+rVV10.", "zero_point_term_to_add_eV": {"r²SCAN+rVV10": 0.02}}, {"quantity": "reaction energy", "definition": "The energy of the products apart less that of the reactants apart. It's negative where the step releases energy. The surface after was relaxed from this path's end, and may not be in its lowest form.", "eV": {"r²SCAN+rVV10": -2.8, "CCSD(T) on a cluster": -3.43, "HSE06-D3(BJ)": -2.91, "rev-vdW-DF2": -2.66, "RPBE": -2.48, "ωB97M-V on a cluster": -3.39}, "agreement": "The slab's 3 methods with dispersion agree on the sign, and span 0.25 eV, or 9% of r²SCAN+rVV10's value. RPBE, without dispersion, has the same sign as r²SCAN+rVV10.", "zero_point_term_to_add_eV": {"r²SCAN+rVV10": 0.0}}, {"quantity": "reaction energy before anything leaves", "definition": "The energy of the path's end less that of the reactants apart.", "eV": {"r²SCAN+rVV10": -2.93, "CCSD(T) on a cluster": -3.56, "HSE06-D3(BJ)": -3.05, "rev-vdW-DF2": -2.77, "RPBE": -2.37, "ωB97M-V on a cluster": -3.52}, "agreement": "The slab's 3 methods with dispersion agree on the sign, and span 0.28 eV, or 10% of r²SCAN+rVV10's value. RPBE, without dispersion, has the same sign as r²SCAN+rVV10.", "zero_point_term_to_add_eV": {"r²SCAN+rVV10": 0.01}}, {"quantity": "desorption energy of what leaves", "definition": "The energy of the products apart less that of the path's end. It includes the surface's relaxation afterwards, and no barrier to it was searched for.", "eV": {"r²SCAN+rVV10": 0.13, "CCSD(T) on a cluster": 0.13, "HSE06-D3(BJ)": 0.13, "rev-vdW-DF2": 0.11, "RPBE": -0.1, "ωB97M-V on a cluster": 0.13}, "agreement": "The slab's 3 methods with dispersion agree on the sign, and span 0.02 eV, or 15% of r²SCAN+rVV10's value. RPBE, without dispersion, has the opposite sign to r²SCAN+rVV10.", "zero_point_term_to_add_eV": {"r²SCAN+rVV10": -0.01}}], "rate_constants": {"about": "log₁₀ of rates in s⁻¹ over one saddle at one site, by harmonic transition-state theory. Each takes its method's energies, and r²SCAN+rVV10's quantum vibrations of the atoms that the zero-point terms cover, with those under 50 cm⁻¹ raised to that. The spread is that of the methods with dispersion. It isn't the whole error, since tunnelling, other paths, anharmonic motion and the other atoms' entropy are left out. None is given where a barrier is too low for the theory, or from a molecule that the method binds by under 3kT. They haven't been checked against measurements, and aren't rates of growth or etching.", "tables": [{"of": "From the gas over the saddle. It's for a free site and an ideal gas at 1 Torr, and holds while adsorbed molecules mostly desorb again. None is given where they would mostly fill the site.", "rates": [{"celsius": 100, "log10_per_second": {"r²SCAN+rVV10": -20.4, "CCSD(T) on a cluster": -21.9, "HSE06-D3(BJ)": -24.7, "rev-vdW-DF2": -19.3, "RPBE": -26.3, "ωB97M-V on a cluster": -23.0}, "spread_in_decades": 5.4}, {"celsius": 200, "log10_per_second": {"r²SCAN+rVV10": -15.4, "CCSD(T) on a cluster": -16.6, "HSE06-D3(BJ)": -18.8, "rev-vdW-DF2": -14.6, "RPBE": -20.1, "ωB97M-V on a cluster": -17.5}, "spread_in_decades": 4.2}, {"celsius": 300, "log10_per_second": {"r²SCAN+rVV10": -12.2, "CCSD(T) on a cluster": -13.2, "HSE06-D3(BJ)": -15.0, "rev-vdW-DF2": -11.5, "RPBE": -16.0, "ωB97M-V on a cluster": -13.9}, "spread_in_decades": 3.5}, {"celsius": 400, "log10_per_second": {"r²SCAN+rVV10": -9.9, "CCSD(T) on a cluster": -10.7, "HSE06-D3(BJ)": -12.3, "rev-vdW-DF2": -9.3, "RPBE": -13.1, "ωB97M-V on a cluster": -11.3}, "spread_in_decades": 3.0}]}, {"of": "From the adsorbed complex over the saddle. The molecule can desorb instead, so this doesn't rank gases by how readily they react.", "rates": [{"celsius": 100, "log10_per_second": {"r²SCAN+rVV10": -14.0, "CCSD(T) on a cluster": -15.2, "HSE06-D3(BJ)": -18.0, "rev-vdW-DF2": -12.2, "RPBE": null, "ωB97M-V on a cluster": -16.3}, "spread_in_decades": 5.8}, {"celsius": 200, "log10_per_second": {"r²SCAN+rVV10": -8.4, "CCSD(T) on a cluster": -9.4, "HSE06-D3(BJ)": -11.5, "rev-vdW-DF2": -7.0, "RPBE": null, "ωB97M-V on a cluster": -10.2}, "spread_in_decades": 4.5}, {"celsius": 300, "log10_per_second": {"r²SCAN+rVV10": -4.8, "CCSD(T) on a cluster": -5.5, "HSE06-D3(BJ)": -7.3, "rev-vdW-DF2": -3.6, "RPBE": null, "ωB97M-V on a cluster": -6.3}, "spread_in_decades": 3.7}, {"celsius": 400, "log10_per_second": {"r²SCAN+rVV10": -2.2, "CCSD(T) on a cluster": -2.8, "HSE06-D3(BJ)": -4.4, "rev-vdW-DF2": -1.2, "RPBE": null, "ωB97M-V on a cluster": -3.5}, "spread_in_decades": 3.2}]}, {"of": "Backwards from the path's end over the saddle. The molecule can desorb instead, so this doesn't rank gases by how readily they react.", "rates": [{"celsius": 100, "log10_per_second": {"r²SCAN+rVV10": -51.2, "CCSD(T) on a cluster": -61.2, "HSE06-D3(BJ)": -57.1, "rev-vdW-DF2": -47.9, "RPBE": null, "ωB97M-V on a cluster": -61.7}, "spread_in_decades": 13.8}, {"celsius": 200, "log10_per_second": {"r²SCAN+rVV10": -38.1, "CCSD(T) on a cluster": null, "HSE06-D3(BJ)": null, "rev-vdW-DF2": null, "RPBE": null, "ωB97M-V on a cluster": null}}]}]}, "notes": ["A separate search over sites and conformers found no product of this equation alone that lies more than 0.05 eV below this path's.", "HSE06-D3(BJ)'s exact exchange is on VASP's coarser grid (PRECFOCK = Fast). "], "states": {"about": "All of these are r²SCAN+rVV10's, unless a key names another method. An atom's number is its place in the cell, and a bonded neighbour is any atom within about 1.3 times the sum of the covalent radii, which at a saddle can be a mere contact. Energies count from the surface before the step, with any arriving gas far away. An imaginary wavenumber is from DFT's curvature along a direction that the optimiser's model gave, so its size is roughly a lower limit. Stiff vibrations are the harmonic ones above 1300 cm⁻¹, of the atoms around the reacting bonds alone. A slab's gap and edges are those of the whole thin slab at its k-points, surface states and underside included, so they aren't the material's own. Where a molecule has no bound empty level, its LUMO is a state of its box. The dipole is the whole cell's, and is positive where its positive end is on top. Bader's charges are from VASP's smooth valence density, in basins that critic2 found, and in tests lay up to 0.23 e from those of our DFT code (about 6% of Si's, and 10% of H's). Bader's charges are left out where their basins were doubtful, and on a slab with covalent bonds between like atoms, where their signs can mislead. Hirshfeld's are on another scale, and are usually several times smaller. ", "in_order": [{"state": "the surface before the step", "is": "a minimum", "lengths_Å": {"Ga112–C117": 1.95}, "bonded_neighbours_Å": {"Ga112": "O98 1.88, O104 2.24, C113 1.95, C117 1.95", "C117": "H118 1.09, H120 1.09, H119 1.09, Ga112 1.95"}, "bader_charges_e": {"Ga112": 1.48, "C117": -0.31}, "hirshfeld_charges_e": {"Ga112": 0.47, "C117": -0.24}, "gap_eV": {"r²SCAN+rVV10": 5.27, "HSE06-D3(BJ)": 6.05}, "band_edges_from_the_vacuum_eV": {"r²SCAN+rVV10": {"highest_filled": -6.75, "lowest_empty": -1.49}, "HSE06-D3(BJ)": {"highest_filled": -7.37, "lowest_empty": -1.32}}, "dipole_e_Å": 0.03}, {"state": "the arriving gas", "is": "a molecule of N₂O", "lengths_Å": {"O123–N122": 1.18}, "stiff_vibrations_per_cm": [1355, 2382], "bonded_neighbours_Å": {"N122": "N121 1.13, O123 1.18", "O123": "N122 1.18"}, "bader_charges_e": {"N122": 0.11, "O123": -0.4}, "hirshfeld_charges_e": {"N122": 0.21, "O123": -0.12}, "homo_lumo_gap_eV": {"r²SCAN+rVV10": 7.38, "HSE06-D3(BJ)": 8.59}}, {"state": "the adsorbed complex", "is": "a minimum off the path, the lowest that was found with the gas whole, which may lie at another site", "energy_eV": -0.29, "lengths_Å": {"O123–N122": 1.18, "N121–H103": 2.23, "N122–O98": 3.03}, "bonded_neighbours_Å": {"O98": "Si74 1.60, Ga112 1.89", "H103": "O100 0.96", "N121": "N122 1.13", "N122": "N121 1.13, O123 1.18", "O123": "N122 1.18"}, "bader_charges_e": {"O98": -1.51, "H103": 0.66, "N121": 0.25, "N122": 0.14, "O123": -0.39, "sum over the atoms from the gas": -0.01}, "hirshfeld_charges_e": {"O98": -0.37, "H103": 0.15, "N121": -0.06, "N122": 0.22, "O123": -0.07}, "gap_eV": {"r²SCAN+rVV10": 5.08, "HSE06-D3(BJ)": 6.02}, "dipole_e_Å": 0.11}, {"state": "the path's start", "is": "a minimum", "energy_eV": -0.23, "lengths_Å": {"Ga112–O123": 2.96, "C117–O123": 3.23, "Ga112–C117": 1.96, "O123–N122": 1.19}}, {"state": "the saddle", "is": "a saddle", "energy_eV": 1.74, "lengths_Å": {"Ga112–O123": 1.97, "C117–O123": 2.25, "Ga112–C117": 2.12, "O123–N122": 1.56}, "angles_deg": {"C117–Ga112–O123": 67, "N122–O123–Ga112": 115, "Ga112–C117–O123": 54, "N122–O123–C117": 169}, "imaginary_wavenumber_per_cm": 721, "bonded_neighbours_Å": {"Ga112": "O98 1.84, O123 1.97, C113 1.94, C117 2.12", "C117": "H120 1.08, H119 1.09, H118 1.09, Ga112 2.12", "N122": "N121 1.11, O123 1.56", "O123": "N122 1.56, Ga112 1.97"}, "bader_charges_e": {"Ga112": 1.58, "C117": -0.19, "N122": -0.04, "O123": -0.56}, "hirshfeld_charges_e": {"Ga112": 0.45, "C117": -0.16, "N122": 0.12, "O123": -0.15}, "gap_eV": {"r²SCAN+rVV10": 2.42, "HSE06-D3(BJ)": 3.26}, "dipole_e_Å": 0.19}, {"state": "the path's end", "is": "a minimum", "energy_eV": -2.93, "lengths_Å": {"Ga112–O123": 1.82, "C117–O123": 1.42, "Ga112–C117": 2.84, "O123–N122": 3.61}, "bonded_neighbours_Å": {"Ga112": "O98 1.81, O123 1.82, O104 2.16, C113 1.93", "C117": "H120 1.09, H118 1.10, H119 1.10, O123 1.42", "N122": "N121 1.10", "O123": "C117 1.42, Ga112 1.82"}, "bader_charges_e": {"Ga112": 1.69, "C117": 0.56, "N122": -0.05, "O123": -1.21}, "hirshfeld_charges_e": {"Ga112": 0.52, "C117": -0.04, "N122": 0.01, "O123": -0.24}, "gap_eV": {"r²SCAN+rVV10": 5.25, "HSE06-D3(BJ)": 6.36}, "dipole_e_Å": 0.15}, {"state": "the surface after the step", "is": "a minimum", "lengths_Å": {"Ga112–O123": 1.82, "C117–O123": 1.42, "Ga112–C117": 2.84}, "bonded_neighbours_Å": {"Ga112": "O98 1.81, O123 1.82, O104 2.16, C113 1.93", "C117": "H120 1.09, H118 1.10, H119 1.10, O123 1.42", "O123": "C117 1.42, Ga112 1.82"}, "bader_charges_e": {"Ga112": 1.69, "C117": 0.69, "O123": -1.21}, "hirshfeld_charges_e": {"Ga112": 0.54, "C117": -0.04, "O123": -0.24}, "gap_eV": {"r²SCAN+rVV10": 5.33, "HSE06-D3(BJ)": 6.34}, "band_edges_from_the_vacuum_eV": {"r²SCAN+rVV10": {"highest_filled": -6.71, "lowest_empty": -1.38}, "HSE06-D3(BJ)": {"highest_filled": -7.56, "lowest_empty": -1.22}}, "dipole_e_Å": 0.18}, {"state": "the leaving gas", "is": "a molecule of N₂", "stiff_vibrations_per_cm": [2476], "bonded_neighbours_Å": {"N122": "N121 1.10"}, "hirshfeld_charges_e": {"N122": 0.0}, "homo_lumo_gap_eV": {"r²SCAN+rVV10": 9.08, "HSE06-D3(BJ)": 10.75}}]}, "structures": {"about": "Positions in Å of the reacting groups and the atoms that hold them, with the vacuum along +z. The slab is periodic in its plane, so two bonded atoms may be printed a cell apart. The minima and saddles are r²SCAN+rVV10's.", "the path's start": "O98 1.46 11.44 13.84; O104 4.66 11.36 14.05; Ga112 2.76 11.51 15.20; C113 2.87 9.78 16.08; C117 3.18 13.33 15.79; H118 4.07 13.26 16.43; H119 3.44 13.99 14.96; H120 2.39 13.80 16.37; N121 -1.52 11.19 15.29; N122 -0.69 11.73 15.82; O123 0.18 12.30 16.39", "the saddle": "O98 1.47 11.40 13.80; O104 4.70 11.43 14.10; Ga112 2.52 11.57 15.30; C113 2.96 9.93 16.25; C117 3.35 13.46 15.74; H118 4.26 13.02 16.17; H119 3.52 13.89 14.76; H120 2.92 14.19 16.43; N121 -1.00 11.78 15.47; N122 -0.26 12.36 16.06; O123 1.23 12.82 16.11", "the path's end": "O98 1.45 11.29 13.84; O104 4.64 11.48 14.09; Ga112 2.73 11.52 15.10; C113 3.12 10.15 16.41; C117 3.74 14.04 15.92; H118 4.35 13.42 16.59; H119 4.39 14.43 15.12; H120 3.36 14.89 16.49; N121 -1.25 11.66 15.41; N122 -0.71 12.26 16.15; O123 2.65 13.32 15.37"}, "run_times": ["search for the lowest product with the learned potential PET-MAD and D3(BJ), 2 runs (123 to 125 atoms): 589 to 633 s each on 16 vCPUs (AMD EPYC).", "first guesses at the step's saddles with the learned potential PET-MAD and D3(BJ), 2 runs (123 to 125 atoms): 324 to 583 s each on 16 vCPUs (AMD EPYC, Intel Xeon).", "relaxations with a learned potential, and not DFT, 3 runs (120 to 123 atoms): 37 to 77 s each on one shared H100.", "checks of the proposed structures with the learned potential PET-MAD and D3(BJ), 3 runs (123 to 125 atoms): 43 to 250 s each on 8 vCPUs (AMD EPYC).", "search for the step's paths with the learned potential PET-MAD and D3(BJ) (123 atoms): 4,560 s on 16 vCPUs (AMD EPYC).", "searches for saddles and their ends with a learned potential, and not DFT, 3 runs (123 atoms): 37 to 269 s each on one shared H100.", "single points of a molecule or a capped cluster in HSE06-D3(BJ), ωB97M-V, r²SCAN+rVV10, in a triple-zeta basis, in PySCF, 7 runs (2 to 20 atoms): 9 to 233 s each on 8 vCPUs (AMD EPYC, Intel Xeon).", "CCSD(T) of a molecule or a capped cluster in a triple-zeta basis, with MP2 in a quadruple-zeta one, in PySCF, 5 runs (17 to 20 atoms): 253 to 1,615 s each on 16 vCPUs (AMD EPYC, Intel Xeon).", "CCSD(T) of a molecule or a capped cluster in a triple-zeta basis, with MP2 in a quadruple-zeta one, in PySCF, 2 runs (2 to 3 atoms): 8 to 13 s each on 8 vCPUs (Intel Xeon)."]}